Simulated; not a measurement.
{"formula": "SbO2F", "space_group": "Cc", "property": "point defect", "of": {"defect": "interstitial H"}, "method": {"name": "DD-RSH-CAM supercell at one k-point, with the atoms held where r²SCAN left them after a search in PBEsol, and corrected for its size", "program": "VASP 6.6.1, with our DFT code for the band gap and the permittivities, and pydefect 0.10.1 for the correction"}, "notes": ["Charges from +1 to −1 were calculated, in a supercell of 64 atoms whose images lie 10.1 Å apart. There, at one mean-value k-point, away from Γ, VASP relaxed ten defect structures with PBEsol, and then, with r²SCAN, the best at each charge that the defect held. A relaxation stops, often at its first step in the second functional, once it is predicted to gain under 4 meV more in the first or 8 meV in the second, and that gain is counted. One that runs out of steps may have up to 50 meV left. The size correction (after Kumagai and Oba) uses a static permittivity of 8.8 to 14.1 by axis.", "Only its likeliest places were calculated, so a lower one may have been missed. Only the nearest neighbours are listed, so longer bonds may be left out.", "The remaining notes are on the crystal's structure and ground state.", "The gap in r²SCAN is typically 20 to 30% too narrow, by our tests."], "caution": "Some of these results are doubtful; see the notes after them.", "structure": {"cell": {"a": 8.618, "b": 5.17, "c": 5.468, "beta": 124.58}, "sites": [["Sb", "4a", 0, 0.2185, 0], ["O", "4a", 0.0665, 0.0781, 0.7489], ["O", "4a", 0.2403, 0.3804, 0.2622], ["F", "4a", 0.4315, 0.0559, 0.7495]], "relaxed_in": "r²SCAN", "starting_structure": "a calculated one from the Materials Project"}, "values": {"host_band_gap_eV": 4.94, "stable_charges": [1, 0], "further_charges_may_be_stable": true, "transition_levels": [{"charges": "+1/0", "above_valence_band_eV": 4.89, "below_conduction_band_eV": 0.05, "kind": "shallow donor"}]}, "ground_state": {"method": "r²SCAN", "program": "our DFT code", "energy_above_hull_meV_per_atom": 24, "magnetic_order": "none"}, "notes_on_the_results": {"notes": ["VASP then ran DD-RSH-CAM on two of the defect's structures and on the perfect cell, with the atoms held. Those are the states that were stable in r²SCAN or might become so, and the hybrid hasn't tested any other charge. The valence-band top is the perfect cell's highest level, moved by r²SCAN's step from its k-point to the true top, and the gap of 4.9 eV is DD-RSH-CAM's by our DFT code. These values leave out spin–orbit coupling, which hardly changes the ground state's gap. DD-RSH-CAM's share of exact exchange falls from 100% at short range to 28% at long range, which is the inverse of the crystal's electronic permittivity, and is half way between at 0.3 Å.", "As the Fermi level rises through the gap, the defect's charge goes from +1 to 0. (+1/0) is shallow: no deeper state of its electron was found, and a hydrogen-like model with a calculated band mass of 0.48 free-electron masses binds it by roughly 0.05 eV. No negative state was found to be stable in the gap (but no starting structure put a second electron into the first one's distortion).", "Counting from the valence-band top, the study from r²SCAN's energies, in HSE06's gap of 3.2 eV, has (+1/0) at 3.15 eV. That puts (+1/0) 0.08 eV below HSE06's conduction-band bottom. That study's energy at a charge of 0 isn't plain r²SCAN's, whose self-interaction tends to spread a carrier. The trapped electron's energy is taken from its orbital, as calculated in the same structure without that carrier. Not all of that study's levels are settled.", "At a charge of +1, it has 1 O at 1.00 Å.", "At a charge of 0, DD-RSH-CAM leaves a force of 0.9 eV/Å, net of any in the perfect cell, on an atom of a localised state that misses being stable by 0.08 eV, so that state might gain up to some tenths of an eV by relaxing.", "A shallow level's depth isn't the hybrid's own, since the model takes its mass and permittivity from the study in r²SCAN. In our tests on nine oxides of Zn, Cd or main-group metals, DD-RSH-CAM's gap was always wider than the measured one, by 0.7 eV on average. So this gap may be too wide, and levels may lie nearer one edge or both than is given.", "The remaining notes are on the crystal's structure and ground state.", "The crystal lies 24 meV per atom above another structure of this formula, one from our own calculations in space group P2_1/c, whose strongest bonds, judged by their lengths, form layers."], "on_the_method": {"known_error": "This sort of defect wasn't checked systematically, but donors' levels deeper than 0.1 eV were 0.4 eV from measured ones on average, and anion vacancies' 0.2 eV."}}, "run_times": {"this_property": ["Our DFT code, r²SCAN DFPT permittivity and Born charges with their ground state (8 atoms, 144 k-points, further k-points of its own for the field's response): 45 s on 4 vCPUs (Intel Xeon 6975P-C).", "Our DFT code, RPA@r²SCAN dielectric matrix at one q-point with its ground state (8 atoms, 4 k-points, 900 empty bands, 150 eV screening cutoff): 20 s on 16 vCPUs (Intel Xeon).", "Our DFT code, DD-RSH-CAM single point (8 atoms, 100 k-points): 28 s on 16 vCPUs (Intel Xeon).", "Our DFT code, DD-RSH-CAM's screened stand-in single point with band energies (8 atoms, 100 k-points, bands at 2 k-points): 61 s on 16 vCPUs (Intel Xeon).", "Our DFT code, r²SCAN single point (8 atoms, 100 k-points): 8 s on 4 vCPUs (Intel Xeon 6975P-C).", "Our DFT code, HSE06 single point with band energies (8 atoms, 100 k-points, bands at 2 k-points): 24 s on 16 vCPUs (Intel Xeon).", "Our DFT code, r²SCAN single point with band energies (8 atoms, 196 k-points, bands at 4 k-points): 11 s on 4 vCPUs (Intel Xeon).", "Our DFT code, r²SCAN DFPT Γ-point phonons, permittivity and Born charges with their ground state (8 atoms, 144 k-points, further k-points of its own for the field's response): 36 s on 16 vCPUs (Intel Xeon).", "pydefect, finite-size charge corrections, 15 runs: 1 to 3 s each on 4 vCPUs (AMD EPYC), summing to 36 s.", "Its runs, timed or not, include those on the perfect crystal, and the semilocal search for the defect's structures."]}}